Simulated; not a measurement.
{"reaction": "SiH3Br → SiH2Br + H", "what": "Loss of H from bromosilane as a radical, in the gas", "about": "Each species is calculated as one uncharged molecule in vacuum, in its lowest form found, whatever its form in a real solid, liquid or vapour. Molecules are chosen to fill series, and some have never been made.", "series": ["Loss of H from MH3Br as a radical, in the gas", "Loss of X from SiBrX3 as a radical, in the gas", "Loss of H from SiH3Z as a radical, in the gas", "Loss of H from SiHₙBr₄₋ₙ as a radical, in the gas"], "method": {"program": "The DFT code, in Gaussian basis sets, with all electrons and scalar relativity (X2C).", "structures": "Shapes, conformers and spins were searched with the learned potential OrbMol-v2. The lowest few of each spin were then relaxed in PBE0-D3(BJ), which also gave the harmonic vibrations. That used x2c-TZVPPall on C and H, and the energies' basis on other atoms.", "energies": "Single points on those structures, each with a search for lower electronic states, in x2c-TZVPPall (quadruple zeta from K on) with added diffuse functions, and with no counterpoise correction. Open shells are unrestricted, and so is a singlet where that lowers it. Each species has the spin that is lowest in ωB97M-V, which is the main method. ωB97M(2) is a double hybrid.", "CCSD(T)": "On restricted Hartree–Fock orbitals, in x2c-TZVPPall, plus MP2's change on going to x2c-QZVPPall with added diffuse functions. Hf to Hg instead have cc-pwCVTZ-PP and cc-pwCVQZ-PP, with core potentials. The valence is correlated, with any shells just under it, and the rest is frozen. It isn't extrapolated to a complete basis.", "thermal_terms": "An ideal gas at 1 bar, of rigid rotors with PBE0-D3(BJ)'s unscaled harmonic vibrations. The entropy of modes under about 100 cm⁻¹ is damped by Grimme's formula. Only one conformer counts, so entropies and free energies of floppy molecules are rough. All the methods share these terms, and the spin–orbit shift.", "charges_and_bond_orders": "Intrinsic charges and spin populations come from the DFT code's own form of intrinsic atomic orbitals, and bond orders are Wiberg–Mayer indices in similar orbitals.", "spin_orbit_coupling": "Only degenerate radicals' first-order lowering is counted, from their PBE0 orbitals, or for a free atom from the DFT code's built-in PBE atom."}, "check_against_measurements": "On 36 measured main-group bond enthalpies (nearly all to H, halogens or alkyls, and none of them to Ga or In), ωB97M-V is off by a mean of 10 kJ/mol (3.1%), and passes the marks that were set beforehand. Its changes between like molecules are 18% off, and 40 of the 40 clear ones have the right sign. The other methods' mean errors are PBE0-D3(BJ) 4.7% on 39, r²SCAN-D4 5.4% on 39, ωB97M(2) 3.3%, CCSD(T) 3.3% on 38. Cases that the two ωB97M functionals were probably fitted to don't count for those.", "check_of_the_search": "Of 139 random reactions that were searched again, with 2.5 times the effort and other random starts, 0 of 263 species and 2 of 32 saddles came out over 4 kJ/mol lower. The largest fall in a barrier was 41 kJ/mol (13%). The reaction enthalpies moved by a mean of 0.1 kJ/mol (0.04%). That leaves out 1 whose repeat hadn't ended.", "products_less_reactants": {"enthalpy_at_298_K_kJ_per_mol": {"ωB97M-V": 382.6, "PBE0-D3(BJ)": 360.2, "r²SCAN-D4": 360.9, "ωB97M(2)": 382.8, "CCSD(T)": 381.3}, "agreement": "The 5 values agree on its sign. They span 23 kJ/mol, or 6% of ωB97M-V's.", "its_parts_kJ_per_mol": {"ωB97M-V electronic energy": 401.7, "spin–orbit shift": 0.0, "PBE0-D3(BJ) zero-point energy": -25.1, "heating to 298 K": 5.9}, "PBE0-D3(BJ)_entropy_at_298_K_J_per_mol_K": 126, "ωB97M-V_Gibbs_energy_at_1_bar_kJ_per_mol": {"298 K": 345, "500 K": 319, "700 K": 292}, "D3(BJ)_dispersion's_part_of_PBE0's_value_kJ_per_mol": 0.9}, "the_broken_bond_in_PBE0-D3(BJ)": {"ligand": "H", "distances_Å": {"Si–H": 1.48}, "bond_order": 0.94, "relaxed_force_constant_N_per_m": 290, "ligand's_intrinsic_charge_e": -0.11, "ligand's_Bader_charge_e": -0.66, "electronic_energy_to_part_the_unrelaxed_fragments_kJ_per_mol": 379, "their_relaxation_afterwards_kJ_per_mol": {"the rest": 0, "the ligand": 0}}, "ceilings_on_the_rate": {"method": "A rough ceiling, as no path was searched: the equilibrium constant, times the rate at which the two products would rejoin if every collision of hard spheres 5 Å across did so, and at most kT/h. A barrier to rejoining, a change of spin or the need to line up makes the real rate lower, perhaps by powers of ten. It's the forward rate alone, in the high-pressure limit, so a small molecule at a reactor's pressure can be far slower, and a surface far faster. The rates aren't checked against measurements, and an error of 10 kJ/mol changes one 8-fold at 300 °C. The methods share their entropies, whose error can be tenfold too, and isn't in the spread.", "200 °C": {"log10_of_the_rate_per_s": {"ωB97M-V": -25.0, "PBE0-D3(BJ)": -22.5, "r²SCAN-D4": -22.6, "ωB97M(2)": -25.0, "CCSD(T)": -24.9}, "spread_across_methods_in_powers_of_ten": 2.5, "in_ωB97M-V": {"set_by": "the products' parting", "ΔH_kJ_per_mol": 385, "log10_of_the_prefactor_of_exp(−ΔH/RT)_per_s": 17.5}}, "300 °C": {"log10_of_the_rate_per_s": {"ωB97M-V": -17.6, "PBE0-D3(BJ)": -15.6, "r²SCAN-D4": -15.6, "ωB97M(2)": -17.6, "CCSD(T)": -17.5}, "spread_across_methods_in_powers_of_ten": 2.1, "in_ωB97M-V": {"set_by": "the products' parting", "ΔH_kJ_per_mol": 386, "log10_of_the_prefactor_of_exp(−ΔH/RT)_per_s": 17.6}}, "400 °C": {"log10_of_the_rate_per_s": {"ωB97M-V": -12.4, "PBE0-D3(BJ)": -10.7, "r²SCAN-D4": -10.7, "ωB97M(2)": -12.4, "CCSD(T)": -12.3}, "spread_across_methods_in_powers_of_ten": 1.8, "in_ωB97M-V": {"set_by": "the products' parting", "ΔH_kJ_per_mol": 387, "log10_of_the_prefactor_of_exp(−ΔH/RT)_per_s": 17.6}}}, "species": [{"species": "SiH3Br", "name": "bromosilane", "formula": "H3BrSi", "spin": "singlet", "starts_relaxed": {"by the learned potential": 16, "by DFT, until clearly higher": 3}, "in_PBE0-D3(BJ)": {"bonds_to_the_centre": [{"ligand": "H", "count": 3, "distances_Å": {"Si–H": 1.48}, "bond_order": 0.94, "relaxed_force_constant_N_per_m": 290, "ligand's_intrinsic_charge_e": -0.11}, {"ligand": "Br", "count": 1, "distances_Å": {"Si–Br": 2.217}, "bond_order": 0.96, "relaxed_force_constant_N_per_m": 234, "ligand's_intrinsic_charge_e": -0.28}], "angles_degrees": {"Br–Si–H": [108], "H–Si–H": [111]}, "centre's_charge_e": {"intrinsic": 0.62, "Bader": 2.69}, "dipole_moment_D": 1.25, "highest_filled_level_eV": -8.46, "orbital_gap_eV": 7.8, "zero_point_energy_kJ_per_mol": 67.2, "entropy_at_298_K_J_per_mol_K": 263, "strongest_harmonic_infrared_bands_[cm⁻¹,km/mol]": [[428, 40], [921, 284], [942, 96], [2240, 58], [2255, 161]], "atoms_Å": "Si 0.000 0.000 0.000; H -0.192 -1.029 -1.046; H -1.290 0.641 0.340; H 0.618 -0.595 1.205; Br 1.367 1.556 -0.791"}}, {"species": "SiH2Br", "name": "bromodihydridosilicon", "formula": "H2BrSi", "spin": "doublet", "⟨S²⟩_in_ωB97M-V": 0.752, "starts_relaxed": {"by the learned potential": 16, "by DFT, until clearly higher": 3}, "in_PBE0-D3(BJ)": {"bonds_to_the_centre": [{"ligand": "H", "count": 2, "distances_Å": {"Si–H": 1.487}, "bond_order": 0.94, "relaxed_force_constant_N_per_m": 277, "ligand's_intrinsic_charge_e": -0.1}, {"ligand": "Br", "count": 1, "distances_Å": {"Si–Br": 2.215}, "bond_order": 1.06, "relaxed_force_constant_N_per_m": 232, "ligand's_intrinsic_charge_e": -0.24}], "angles_degrees": {"Br–Si–H": [109], "H–Si–H": [111]}, "centre's_charge_e": {"intrinsic": 0.44, "Bader": 1.98}, "centre's_intrinsic_spin_population": 0.87, "dipole_moment_D": 1.05, "highest_filled_level_eV": -6.52, "orbital_gap_eV": 3.62, "zero_point_energy_kJ_per_mol": 42.1, "entropy_at_298_K_J_per_mol_K": 274, "strongest_harmonic_infrared_bands_[cm⁻¹,km/mol]": [[429, 42], [692, 56], [906, 86], [2180, 59], [2220, 91]], "atoms_Å": "Si 0.000 0.000 0.000; H 1.081 -0.802 -0.632; H 0.397 1.428 0.121; Br -0.375 -0.802 2.030"}}, {"species": "H", "name": "hydrogen atom", "formula": "H", "smiles": "[H]", "spin": "doublet", "⟨S²⟩_in_ωB97M-V": 0.75}], "run_times": ["search over shapes, conformers and spins, with the learned potential OrbMol-v2, 2 runs (4 to 5 atoms): 10 s each on 4 vCPUs (AMD EPYC).", "PBE0-D3(BJ) relaxations and vibrations, in the DFT code, 3 runs (1 to 5 atoms): 4 to 62 s each on 4 vCPUs (AMD EPYC, Intel Xeon).", "single points in four functionals, with PBE0's charges and bond orders, in the DFT code, 3 runs (1 to 5 atoms): 7 to 32 s each on 4 vCPUs (AMD EPYC, Intel Xeon).", "CCSD(T) in a triple-zeta basis, and MP2 in a quadruple-zeta one, in the DFT code, 3 runs (1 to 5 atoms): 2 to 19 s each on 4 vCPUs (AMD EPYC).", "PBE0-D3(BJ) single points of the two unrelaxed fragments, in the DFT code (4 atoms): 9 s on 4 vCPUs (AMD EPYC)."]}